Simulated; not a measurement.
{"formula": "Y2Ag3SnSe6", "space_group": "C2/m", "property": "Bader charges", "method": {"name": "r²SCAN, with Bader's analysis of the density", "program": "our DFT code", "known_error": "In our tests on over 100 crystals, our DFT code's and VASP's mean charges of an element differed by 0.01 e in the median, and by about 0.3 e at most, in perchlorates, where our DFT code's match a calculation with all the electrons."}, "notes": ["Sites are numbered by element in the order of the structure's list, and are given only where an element's atoms differ by 0.05 e or more.", "A Bader charge is not an oxidation state: in a salt it's usually smaller, and in an alloy it also counts how the atoms share the space.", "Our own script averages the atoms' charges, and gives any maximum of the density on a bond between two like atoms of a non-metal or metalloid to those atoms.", "Electrons between the atoms, as in an electride, count as an atom's unless the density has a maximum there.", "The values leave out spin–orbit coupling."], "caution": "The crystal's structure or ground state is in some doubt; see the notes after the results.", "structure": {"cell": {"a": 17.942, "b": 4.091, "c": 7.96, "beta": 100.83}, "sites": [["Ag", "2a", 0, 0, 0], ["Ag", "4i", 0.3262, 0, 0.6657], ["Y", "4i", 0.334, 0, 0.1665], ["Sn", "2c", 0, 0, 0.5], ["Se", "4i", 0.1627, 0, 0.5796], ["Se", "4i", 0.1706, 0, 0.0862], ["Se", "4i", 0.4992, 0, 0.2438]], "relaxed_in": "r²SCAN", "starting_structure": "a calculated one from the Alexandria database"}, "values": {"mean_charges_e": {"Ag": 0.42, "Y": 1.96, "Sn": 1.09, "Se": -1.05}, "charges_of_unlike_sites_e": {"Se1": -1.06, "Se2": -1.19, "Se3": -0.89}, "mean_basin_volumes_Å3": {"Ag": 19.8, "Y": 15.2, "Sn": 20.6, "Se": 29.4}}, "ground_state": {"method": "r²SCAN", "program": "our DFT code", "energy_above_hull_meV_per_atom": 47, "magnetic_order": "none"}, "notes_on_the_results": {"notes": ["The remaining notes are on the crystal's structure and ground state.", "The crystal's relaxation moved far from the starting structure.", "The ground state's Fermi level lies about 0.8 eV below a gap of about 0.8 eV, with 1 hole between them for every 12 atoms."]}, "run_times": {"this_property": ["Our DFT code, r²SCAN single point with Bader charges (12 atoms, 360 k-points): 41 s on 16 vCPUs (Intel Xeon)."]}}